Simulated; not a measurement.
{"formula": "BaSr2As4", "space_group": "Fdd2", "property": "lattice thermal conductivity", "of": {"temperature_K": 600}, "method": {"name": "the phonons' Boltzmann equation with three-phonon, four-phonon and isotope scattering, and wave-like tunnelling between branches, on forces from r²SCAN+rVV10", "program": "The DFT code, phono3py 4.13 and FourPhonon 1.3, with our own scripts for the force constants", "known_error": "In our test of r²SCAN near 300 K on 7 crystals with such strongly damped phonons, it was typically a factor of 1.4 from the measured value, and mostly too low."}, "notes": ["Ba and Sr are ordered here on sites with like surroundings, over which a real sample may mix them at random. The conductivity is the ordered model's. Scattering by disorder is left out, so the disordered alloy's may be several times lower, above all where it mixes unlike masses.", "The conductivity is a mean over directions, for the perfect lattice as it is at 0 K, whether or not that survives to this temperature.", "The force constants were fitted to the forces in 100 randomly displaced supercells, with Born charges found by perturbation theory with r²SCAN.", "The strongest bonds set the cubic forces' share, which says little of a loosely held atom.", "The carriers' medians are weighted by the heat that each mode carries, and that of the free path needn't be the product of the other two. These medians follow whichever modes still carry the heat, so more scattering can raise them.", "Branches are counted from the lowest at each wavevector.", "The phonons' mesh has 540 wavevectors, and a listed mode's share of the heat is that of all its equivalent wavevectors together. The modes nearest Γ also stand for the longer waves that the mesh misses, so their shares, and those of the lowest frequencies, depend on the mesh.", "Tunnelling between branches is in the conductivity, and is left out of the shares of the heat and of the medians.", "An element's sites are numbered in the order in which the structure lists them.", "Wavevectors q are in the reciprocal axes of the conventional cell."], "caution": "Some of these results are doubtful; see the notes after them.", "values": {"conductivity_W_per_m_K": 0.75, "conductivity_by_axis_W_per_m_K": {"a": 0.79, "b": 0.8, "c": 0.68}, "isotopically_pure_conductivity_W_per_m_K": 0.75, "conductivity_in_100_nm_grains_W_per_m_K": 0.64, "conductivity_by_axis_within_one_100_nm_grain_W_per_m_K": {"a": 0.65, "b": 0.68, "c": 0.58}, "frequency_below_which_heat_is_carried_in_100_nm_grains_cm-1": {"50%": 36, "90%": 84}, "percent_of_heat_by_the_lowest_three_branches_in_100_nm_grains": 74, "lattice_thermal_diffusivity_mm2_per_s": 0.55, "isochoric_heat_capacity_MJ_per_m3_K": 1.38, "heat_carriers": {"median_free_path_nm": 13, "median_speed_km_per_s": 2.0, "median_lifetime_ps": 6.4, "percent_of_heat_capacity_that_carries_half_the_heat": 0.68}, "frequency_below_which_heat_is_carried_cm-1": {"50%": 32, "90%": 76}, "percent_of_heat_by_frequency_cm-1": {"0 to 20": 23, "20 to 40": 42, "40 to 60": 19, "60 to 80": 7, "80 to 100": 3, "100 to 120": 2, "over 120": 3}, "percent_of_heat_by_branch": {"1": 29, "2": 23, "3": 27, "4": 3, "5": 4, "6": 2, "7 to 42": 13}, "modes_that_carry_the_most_heat": [{"branch": 3, "at": "q = (1/5, 0, 0)", "equivalent_wavevectors": 2, "frequency_cm-1": 16, "speed_km_per_s": 3.5, "lifetime_ps": 42, "percent_of_heat": 4.3}, {"branch": 3, "at": "q = (1/5, 1/3, 1/9)", "equivalent_wavevectors": 8, "frequency_cm-1": 36, "speed_km_per_s": 3.5, "lifetime_ps": 6.5, "percent_of_heat": 2.7}, {"branch": 3, "at": "q = (0, 1/3, 1/9)", "equivalent_wavevectors": 4, "frequency_cm-1": 32, "speed_km_per_s": 3.5, "lifetime_ps": 9.0, "percent_of_heat": 2.3}, {"branch": 3, "at": "q = (1/5, 1/3, 0)", "equivalent_wavevectors": 4, "frequency_cm-1": 30, "speed_km_per_s": 3.8, "lifetime_ps": 7.4, "percent_of_heat": 2.2}, {"branch": 2, "at": "q = (1/5, 0, 1/9)", "equivalent_wavevectors": 4, "frequency_cm-1": 17, "speed_km_per_s": 2.1, "lifetime_ps": 24, "percent_of_heat": 2.1}, {"branch": 1, "at": "q = (0, 1/3, 0)", "equivalent_wavevectors": 2, "frequency_cm-1": 13, "speed_km_per_s": 2.0, "lifetime_ps": 40, "percent_of_heat": 2.1}, {"branch": 3, "at": "q = (0, 1/3, 0)", "equivalent_wavevectors": 2, "frequency_cm-1": 25, "speed_km_per_s": 4.0, "lifetime_ps": 10, "percent_of_heat": 2.1}, {"branch": 1, "at": "q = (1/5, 1/3, 0)", "equivalent_wavevectors": 4, "frequency_cm-1": 16, "speed_km_per_s": 2.0, "lifetime_ps": 25, "percent_of_heat": 2.0}], "heat_capacity_weighted_anharmonic_linewidth_percent_of_frequency": 4.6, "that_linewidth_without_four_phonon_scattering_percent": 2.9, "cubic_forces_at_classical_thermal_displacements_percent_of_harmonic": 30, "four_phonon_percent_of_heat_carrying_phonons_scattering": 9, "tunnelling_percent_of_conductivity": 23}, "structure": {"cell": {"a": 14.885, "b": 18.065, "c": 6.208}, "sites": [["Ba", "8a", 0, 0, 0], ["Sr", "16b", 0.0024, 0.166, 0.4804], ["As", "16b", 0.0819, 0.3278, 0.5015], ["As", "16b", 0.087, 0.4971, 1.0029]], "relaxed_in": "r²SCAN+rVV10", "starting_structure": "a calculated one, made by putting other elements into a structure from the Materials Project or the Crystallography Open Database and relaxing it with the learned potential PET-OMat"}, "ground_state": {"method": "r²SCAN+rVV10", "program": "dft", "energy_above_hull_meV_per_atom": 12, "magnetic_order": "none"}, "notes_on_the_results": {"notes": ["The conductivity would be 8% higher without four-phonon scattering, and 3% higher in the relaxation-time approximation.", "Our own correction for the longest sound waves, which phono3py's mesh samples poorly, gives 11% of the conductivity.", "The grains' walls are taken to scatter every phonon. The conductivity in grains includes 0.17 W/(m K) of tunnelling, which was calculated again with the walls' scattering added to the modes' widths. The values by axis within one grain include tunnelling.", "Tunnelling isn't calculated again for the mean values without four-phonon scattering and with one isotope of each element, but is held at 0.17 W/(m K).", "By the fitted force constants, the lowest optical mode at Γ is 56 cm⁻¹, with 57% of its kinetic energy on As (30% on As2 and 27% on As1) and 34% on Ba; and the lowest mode of the waves that double the cell, at the zone-boundary point q = (0, 1, 0), is 34 cm⁻¹, with 57% of its kinetic energy on As (32% on As2 and 25% on As1), 22% on Sr and 21% on Ba. Under 40 cm⁻¹ the fit can be off by tens of cm⁻¹, and can hide a weak instability. A mode can be low because its atoms are heavy, so these shares needn't show which atom is held most loosely.", "At 600 K its phonons are strongly damped. Heat then also shifts their frequencies, which is left out, and can change the value by a third or more.", "A separate calculation of its harmonic spectrum, by frozen waves, found no imaginary mode at its own wavevectors.", "The remaining notes are on the crystal's structure and ground state.", "At its size, the gap in r²SCAN+rVV10 is typically 20 to 40% too narrow, by our tests, and can be under half the real one."]}, "run_times": {"this_property": ["Drawing of randomly displaced supercells: 2 s on 4 vCPUs (AMD EPYC).", "r²SCAN+rVV10 single point, 104 runs: from 7 s (42 atoms, 4 k-points) to 46 s (70 atoms, 9 k-points) on 16 vCPUs, summing to 30 min.", "r²SCAN DFPT permittivity and Born charges with their ground state (14 atoms, 75 k-points, further k-points of its own for the field's response): 56 s on 16 vCPUs (AMD EPYC).", "phono3py and FourPhonon, phonon Boltzmann transport with three-phonon scattering and randomly sampled four-phonon processes, after a fit of force constants to given forces (14 atoms, 540 three-phonon q-points): 5.2 min on 16 vCPUs (AMD EPYC).", "Together these used 9.6 vCPU-hours."]}}